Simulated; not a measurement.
{"formula": "CuSeO4", "space_group": "Pnma", "property": "electric field gradients and quadrupole couplings", "method": {"name": "r²SCAN", "program": "dft", "known_error": "In our tests on 74 crystals, none a known magnet or with a U, 83 quadrupole couplings lay typically 10% from the measured ones, but small ones can be far off, and in four salts with nearly degenerate d orbitals Fe's Mössbauer splittings were mostly 1.6 to 3 times too large."}, "notes": ["The gradients are for atoms at rest. Vzz is the tensor's principal value of largest size. A coupling is the size of eQVzz/h, for the isotope's tabulated quadrupole moment Q (Stone, IAEA, INDC(NDS)-0833, 2021). A site's number counts its element's sites in the structure's order.", "The gradients are those of the magnetic state, whose order, uneven filling of the orbitals or slight distortion can give a site a gradient or an asymmetry that the structure's symmetry forbids. Where it makes a site's atoms differ, the largest is given. An NQR line leaves out the hyperfine field of that order, which would split it.", "The remaining notes are on the crystal's structure and ground state.", "r²SCAN can choose the wrong magnetic order, or give one to a crystal that really has none."], "caution": "The crystal's structure or ground state is in some doubt; see the notes after the results.", "values": {"sites": {"Cu": {"Vzz_1e21_V_per_m2": -18.5, "asymmetry": 0.36, "Vzz_axis": "at 86° to its shortest bond (to O)", "isotope": "63Cu", "quadrupole_coupling_size_MHz": 98.2, "highest_NQR_line_MHz": 50.2}, "Se": {"Vzz_1e21_V_per_m2": -5.87, "asymmetry": 0.15}, "O1": {"Vzz_1e21_V_per_m2": 18.7, "asymmetry": 0.12, "isotope": "17O", "quadrupole_coupling_size_MHz": 11.6, "highest_NQR_line_MHz": 3.47}, "O2": {"Vzz_1e21_V_per_m2": 16.4, "asymmetry": 0.66, "isotope": "17O", "quadrupole_coupling_size_MHz": 10.1, "highest_NQR_line_MHz": 2.83}, "O3": {"Vzz_1e21_V_per_m2": 17.8, "asymmetry": 0.38, "isotope": "17O", "quadrupole_coupling_size_MHz": 11.0, "highest_NQR_line_MHz": 3.21}}}, "structure": {"cell": {"a": 8.811, "b": 6.752, "c": 5.002}, "sites": [["Cu", "4a", 0, 0, 0], ["Se", "4c", 0.1848, 0.25, 0.4473], ["O", "4c", 0.1267, 0.25, 0.7553], ["O", "4c", 0.3773, 0.25, 0.4209], ["O", "8d", 0.1323, 0.0444, 0.2959]], "relaxed_in": "r²SCAN", "starting_structure": "a calculated one from the Materials Project"}, "ground_state": {"method": "r²SCAN", "program": "dft", "energy_above_hull_meV_per_atom": 0, "magnetic_order": "antiferromagnetic"}, "notes_on_the_results": {"notes": ["By Löwdin's projections, Cu's d orbitals hold 9.23 electrons, and dxy + dx²−y² − (dxz + dyz)/2 − dz² is −0.64, with z along the axis of Vzz. These counts move charge from anions to cations, so they compare only between sites with like neighbours, and to about 0.03 electron. A positive imbalance makes Vzz more positive, but uneven p orbitals, which aren't counted, often outweigh it.", "The remaining notes are on the crystal's structure and ground state.", "Without a U, the gap in r²SCAN of a compound with moments on an open d shell can be several times too narrow."]}, "run_times": {"this_property": ["r²SCAN single point with electric field gradients (24 atoms, 120 k-points, spin-polarised): 41 s on 16 vCPUs (AMD EPYC).", "r²SCAN single point (24 atoms, 120 k-points, spin-polarised): 43 s on 16 vCPUs (AMD EPYC).", "Together these used 22 vCPU-minutes."]}}